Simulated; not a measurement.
{"formula": "Cs2Sn2Se3", "space_group": "P-1", "property": "Bader charges", "method": {"name": "r²SCAN+rVV10, with Bader's analysis of the density", "program": "our DFT code", "known_error": "In our tests on over 100 crystals, our DFT code's and VASP's mean charges of an element differed by 0.01 e in the median, and by about 0.3 e at most, in perchlorates, where our DFT code's match a calculation with all the electrons."}, "notes": ["Sites are numbered by element in the order of the structure's list, and are given only where an element's atoms differ by 0.05 e or more.", "A Bader charge is not an oxidation state: in a salt it's usually smaller, and in an alloy it also counts how the atoms share the space.", "Our own script averages the atoms' charges, and gives any maximum of the density on a bond between two like atoms of a non-metal or metalloid to those atoms.", "The values leave out spin–orbit coupling.", "The remaining notes are on the crystal's structure and ground state.", "The gap in r²SCAN+rVV10 is typically 20 to 30% too narrow, by our tests."], "values": {"mean_charges_e": {"Cs": 0.79, "Sn": 0.77, "Se": -1.04}, "charges_of_unlike_sites_e": {"Se1": -1.09, "Se2": -1.01}, "mean_basin_volumes_Å3": {"Cs": 39.8, "Sn": 33.7, "Se": 38.9}}, "structure": {"cell": {"a": 6.116, "b": 6.819, "c": 7.186, "alpha": 111.18, "beta": 106.83, "gamma": 87.38}, "sites": [["Cs", "2i", 0.4468, 0.7058, 0.792], ["Sn", "2i", 0.1155, 0.817, 0.2845], ["Se", "1a", 0, 0, 0], ["Se", "2i", 0.2892, 0.1598, 0.6257]], "relaxed_in": "r²SCAN+rVV10", "starting_structure": "a calculated one from the Alexandria database"}, "ground_state": {"method": "r²SCAN+rVV10", "program": "our DFT code", "energy_above_hull_meV_per_atom": 66, "magnetic_order": "none"}, "run_times": {"this_property": ["Our DFT code, r²SCAN+rVV10 single point with Bader charges (7 atoms, 150 k-points): 16 s on 16 vCPUs (Intel Xeon)."]}}